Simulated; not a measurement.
{"material": "ZnO with Ga on 4.17% of the cation sites and compensating vacancies on 2.08% of the cation sites, stress-free", "series": ["ZnO with 2 X on cation sites and 1 cation vacancy, in a cell of 48 formula units, stress-free: the element X changes", "ZnO with 2n Ga on cation sites and n cation vacancies, in a cell of 48 formula units, stress-free: the number n changes"], "method": "Plane-wave PAW DFT in our DFT code, with static nuclei, in a neutral periodic cell of 48 formula units, Zn45Ga2O48. Structures were searched with the learned potential PET-MAD, which also proposed the steps, and relaxed on r²SCAN+rVV10's forces at the k-point (¼, ¼, ¼). Values in r²SCAN, PBEsol and LDA are each relaxed again in that functional, on its own lattice, and HSE06's are single points on the r²SCAN+rVV10 structures. Energies, gaps and charges are taken on four k-points that include Γ, after a search for lower electronic states, which also tries spin in the main method, and in the others if the gap is narrow. A gap is between the last filled and the first empty level there, a defect's included. The smooth cutoff is centred at 570 eV, or 510 eV in HSE06. The cell's size and c/a are free, and it keeps its hexagonal or cubic shape. The cations are in one fixed quasi-random arrangement. Coordinations are Hoppe's effective ones, with their weighted bond lengths. PET-MAD tried each compensating vacancy or guest anion on each site in turn, separately in each stress-free phase. The layered structure is the wurtzite's own cell, relaxed with each column's mean buckling held at zero, so it needn't be a minimum. Rock salt and zinc blende have a quasi-random arrangement of their own. Two cells' levels are lined up by the mean electrostatic potential at their O atoms. There is no vibrational, surface or interface energy.", "known_errors": ["The checks against measurements give mean differences, for r²SCAN+rVV10 unless another method is named. Our marks were set beforehand. A value's is in brackets, and changes between compositions or stresses have to be within 50% of their size, with 80% going the right way.", "The lattice constant a, against AlScN and GaScN films: 0.8% off on 13 values (mark 1%); the changes are 31% off; 9 of 9 go the right way. This met our marks.", "The ratio c/a, against AlScN, AlBN, GaScN and ZnMgO films: 0.9% off on 20 values (mark 1.5%); the changes are 33% off; 12 of 12 go the right way. This met our marks.", "The HSE06 gap, against AlScN, AlBN, AlYN and ZnMgO films: 12% off on 13 values (mark 10%); the changes are 39% off; 7 of 8 go the right way. This missed our marks.", "The dopant's share past which rock salt is lower than wurtzite, against where it first appears in films: 33% off on 4 values (mark 25%). This missed our marks. It's 49% against 35 to 40% in AlScN, 37% against 58% in ZnMgO, and 19% against 30% in AlCrN.", "Other dopants weren't checked, nor the effects of vacancies or strain.", "VASP's r²SCAN+rVV10 differs by 1% on 7 energies (of 339 meV per formula unit on average).", "In undoped crystals, on 33 energies (of 350 meV per formula unit on average), the differences from the RPA are 3% for r²SCAN+rVV10, 5% for r²SCAN, 9% for PBEsol, 6% for LDA and 4% for HSE06.", "A doped cell's stress-free phases are searched twice, the second time harder. So a lower form may remain.", "Another quasi-random arrangement of the dopants changed 36 energies between phases by 5% on average, and 27 meV per formula unit at most."], "energy_over_the_wurtzite_phase_meV_per_formula_unit": {"layered hexagonal (held flat)": {"r²SCAN+rVV10": 92.2, "r²SCAN": 103.7, "PBEsol": 105.9, "LDA": 106.7, "HSE06": 116.2, "methods_agree_on_the_sign": "yes"}, "rock salt": {"r²SCAN+rVV10": 125.1, "r²SCAN": 178.6, "PBEsol": 194.4, "LDA": 183.9, "HSE06": 235.6, "methods_agree_on_the_sign": "yes"}, "zinc blende": {"r²SCAN+rVV10": 18.6, "r²SCAN": 19.2, "PBEsol": 15.1, "LDA": 14.3, "HSE06": 24.3, "methods_agree_on_the_sign": "yes"}}, "lowest_of_these": {"r²SCAN+rVV10": "wurtzite", "r²SCAN": "wurtzite", "PBEsol": "wurtzite", "LDA": "wurtzite", "HSE06": "wurtzite"}, "changes": {"from": "ZnO, stress-free", "the layered hexagonal (held flat) phase's energy over the wurtzite phase's, in meV per formula unit": {"r²SCAN+rVV10": -15.4, "r²SCAN": -15.1, "PBEsol": -15.8, "LDA": -17.7, "HSE06": -15.0, "methods_agree_on_the_sign": "yes"}, "the rock salt phase's energy over the wurtzite phase's, in meV per formula unit": {"r²SCAN+rVV10": -26.6, "r²SCAN": -27.3, "PBEsol": -29.8, "LDA": -32.8, "HSE06": -27.8, "methods_agree_on_the_sign": "yes"}, "the zinc blende phase's energy over the wurtzite phase's, in meV per formula unit": {"r²SCAN+rVV10": 1.2, "r²SCAN": 1.2, "PBEsol": 1.1, "LDA": 1.1, "HSE06": 1.4, "methods_agree_on_the_sign": "too close to tell"}, "the wurtzite phase's gap, in eV": {"r²SCAN+rVV10": -0.1, "r²SCAN": -0.11, "PBEsol": -0.1, "LDA": -0.1, "HSE06": -0.17, "methods_agree_on_the_sign": "yes"}, "the wurtzite phase's last filled and first empty levels, in eV": {"HSE06": [0.2, 0.03]}}, "phases": {"wurtzite": {"search": "PET-MAD relaxed 91 starts, of which 91 kept this phase, and r²SCAN+rVV10 refined 15.", "r²SCAN+rVV10": {"a_A": 3.226, "c_A": 5.187, "c_over_a": 1.608, "mean_u": 0.3815, "least_and_most_buckling_of_a_column_A": [0.37, 0.68], "volume_per_cation_site_A3": 23.37, "by_element": {"Zn": {"coordination": 4.0, "bond_A": 1.965, "bader_charge_e": 1.29}, "Ga": {"coordination": 4.0, "bond_A": 1.858, "bader_charge_e": 1.91}, "O": {"coordination": 3.9, "bond_A": 1.959, "bader_charge_e": -1.29}}}, "r²SCAN": {"a_A": 3.236, "c_A": 5.204}, "PBEsol": {"a_A": 3.23, "c_A": 5.206}, "LDA": {"a_A": 3.189, "c_A": 5.146}, "gap_eV": {"r²SCAN+rVV10": 1.11, "r²SCAN": 1.15, "PBEsol": 0.62, "LDA": 0.71, "HSE06": 2.4}, "lowest_sites_found": [{"what": "cation vacancy", "bonded_sites": ["O", "O", "O", "O"], "nearest_dopant_A": 3.2}]}, "layered hexagonal (held flat)": {"r²SCAN+rVV10": {"a_A": 3.409, "c_A": 4.435, "c_over_a": 1.301, "mean_u": 0.5, "least_and_most_buckling_of_a_column_A": [0.0, 0.0], "volume_per_cation_site_A3": 22.33, "by_element": {"Zn": {"coordination": 4.4, "bond_A": 2.02, "bader_charge_e": 1.31}, "Ga": {"coordination": 4.5, "bond_A": 1.919, "bader_charge_e": 1.94}, "O": {"coordination": 4.3, "bond_A": 2.015, "bader_charge_e": -1.31}}}, "r²SCAN": {"a_A": 3.415, "c_A": 4.463}, "PBEsol": {"a_A": 3.408, "c_A": 4.476}, "LDA": {"a_A": 3.369, "c_A": 4.413}, "gap_eV": {"r²SCAN+rVV10": 1.31, "r²SCAN": 1.36, "PBEsol": 0.83, "LDA": 0.94, "HSE06": 2.63}, "last_filled_and_first_empty_levels'_shifts_from_the_wurtzite_phase_eV": {"HSE06": [-0.2, 0.04]}}, "rock salt": {"search": "PET-MAD relaxed 91 starts, of which 91 kept this phase, and r²SCAN+rVV10 refined 10.", "r²SCAN+rVV10": {"a_A": 4.249, "volume_per_cation_site_A3": 19.18, "by_element": {"Zn": {"coordination": 5.9, "bond_A": 2.123, "bader_charge_e": 1.34}, "Ga": {"coordination": 5.9, "bond_A": 2.004, "bader_charge_e": 1.96}, "O": {"coordination": 5.8, "bond_A": 2.117, "bader_charge_e": -1.34}}}, "r²SCAN": {"a_A": 4.262}, "PBEsol": {"a_A": 4.26}, "LDA": {"a_A": 4.209}, "gap_eV": {"r²SCAN+rVV10": 1.55, "r²SCAN": 1.54, "PBEsol": 0.85, "LDA": 1.08, "HSE06": 2.77}, "last_filled_and_first_empty_levels'_shifts_from_the_wurtzite_phase_eV": {"HSE06": [-0.13, 0.25]}, "lowest_sites_found": [{"what": "cation vacancy", "bonded_sites": ["O", "O", "O", "O", "O", "O"], "nearest_dopant_A": 4.2}]}, "zinc blende": {"search": "PET-MAD relaxed 91 starts, of which 91 kept this phase, and r²SCAN+rVV10 refined 5.", "r²SCAN+rVV10": {"a_A": 4.536, "volume_per_cation_site_A3": 23.34, "by_element": {"Zn": {"coordination": 4.0, "bond_A": 1.964, "bader_charge_e": 1.28}, "Ga": {"coordination": 4.0, "bond_A": 1.856, "bader_charge_e": 1.9}, "O": {"coordination": 3.9, "bond_A": 1.958, "bader_charge_e": -1.28}}}, "r²SCAN": {"a_A": 4.551}, "PBEsol": {"a_A": 4.546}, "LDA": {"a_A": 4.489}, "gap_eV": {"r²SCAN+rVV10": 0.98, "r²SCAN": 1.01, "PBEsol": 0.5, "LDA": 0.59, "HSE06": 2.23}, "last_filled_and_first_empty_levels'_shifts_from_the_wurtzite_phase_eV": {"HSE06": [0.05, -0.11]}, "lowest_sites_found": [{"what": "cation vacancy", "bonded_sites": ["O", "O", "O", "O"], "nearest_dopant_A": 3.2}]}}, "r²SCAN+rVV10_structure_of_the_wurtzite_phase": {"cell_A": [[9.678, 0.0, 0.0], [0.0, 11.175, 0.0], [0.0, 0.0, 10.374]], "fractional_positions": {"Zn": "0.0004 0.9995 0.0012; 0.1664 0.2502 0.0019; 0.9989 0.1673 0.2508; 0.1680 0.4183 0.2516; 0.9976 0.0002 0.5023; 0.1630 0.2517 0.5019; 0.9992 0.1662 0.7526; 0.1659 0.4166 0.7497; 0.0004 0.5004 0.0004; 0.1672 0.7501 0.9988; 0.0023 0.6671 0.2531; 0.1668 0.9162 0.2505; 0.0009 0.5033 0.4985; 0.1734 0.7478 0.5007; 0.0000 0.6667 0.7491; 0.1664 0.9157 0.7505; 0.3335 0.9999 0.0020; 0.4998 0.2492 0.0011; 0.3336 0.1657 0.2504; 0.4978 0.4165 0.2508; 0.5015 0.2491 0.5007; 0.3330 0.1686 0.7517; 0.4999 0.4171 0.7491; 0.3327 0.4996 0.9981; 0.5000 0.7498 0.9860; 0.3353 0.6671 0.2518; 0.5002 0.9125 0.2531; 0.3352 0.5049 0.4994; 0.3347 0.6664 0.7448; 0.5022 0.9150 0.7466; 0.6661 0.0000 0.0007; 0.8332 0.2502 0.0010; 0.6668 0.1646 0.2523; 0.8340 0.4173 0.2528; 0.6656 0.9979 0.5013; 0.8335 0.2512 0.5015; 0.6673 0.1675 0.7513; 0.8339 0.4175 0.7495; 0.6664 0.4989 0.9966; 0.8337 0.7494 0.9970; 0.8325 0.9164 0.2509; 0.6636 0.5025 0.4991; 0.8284 0.7493 0.5009; 0.6644 0.6667 0.7457; 0.8325 0.9158 0.7508", "Ga": "0.3355 0.9994 0.4995; 0.6659 0.6665 0.2500", "O": "0.9996 0.9989 0.1922; 0.1673 0.2496 0.1925; 0.9993 0.1656 0.4406; 0.1663 0.4152 0.4408; 0.0002 0.9998 0.6915; 0.1657 0.2487 0.6914; 0.9999 0.1662 0.9427; 0.1655 0.4155 0.9401; 0.9996 0.5010 0.1908; 0.1661 0.7517 0.1890; 0.0003 0.6711 0.4412; 0.1742 0.9230 0.4444; 0.0002 0.5003 0.6894; 0.1656 0.7510 0.6905; 0.0002 0.6668 0.9401; 0.1673 0.9179 0.9394; 0.3336 0.9987 0.1917; 0.5002 0.2495 0.1919; 0.3301 0.1605 0.4446; 0.4992 0.4138 0.4397; 0.3325 0.0018 0.6804; 0.4997 0.2491 0.6905; 0.3326 0.1663 0.9406; 0.5002 0.4151 0.9400; 0.3342 0.4994 0.1875; 0.5101 0.7456 0.1859; 0.3235 0.6617 0.4330; 0.4932 0.9361 0.4371; 0.3325 0.4977 0.6902; 0.4996 0.7504 0.7139; 0.3307 0.6652 0.9408; 0.4992 0.9200 0.9406; 0.6663 0.9983 0.1908; 0.8319 0.2513 0.1913; 0.6682 0.1671 0.4415; 0.8340 0.4168 0.4412; 0.6679 0.0017 0.6911; 0.8341 0.2501 0.6917; 0.6668 0.1669 0.9415; 0.8339 0.4163 0.9406; 0.6659 0.5069 0.1905; 0.8261 0.7459 0.1907; 0.6808 0.6591 0.4235; 0.8336 0.9167 0.4402; 0.6671 0.4988 0.6887; 0.8335 0.7500 0.6900; 0.6697 0.6645 0.9410; 0.8337 0.9166 0.9416"}}, "run_times": ["one phase's search with PET-MAD, and its r²SCAN+rVV10 relaxations in our DFT code, 6 runs (95 atoms): 254 to 997 s each on 8 vCPUs (AMD EPYC 9755, Intel Xeon).", "one route's r²SCAN+rVV10 relaxations and elastic bands in our DFT code, with starts and steps from PET-MAD (95 atoms): 544 s on 8 vCPUs (AMD EPYC 9755).", "r²SCAN+rVV10 single points in our DFT code, with a search for lower electronic states and Bader charges (95 atoms): 647 s on 8 vCPUs (AMD EPYC 9755).", "the phases, bands and saddle relaxed again in r²SCAN, in our DFT code, with steps from PET-MAD (95 atoms): 504 s on 8 vCPUs (AMD EPYC 9755).", "r²SCAN single points in our DFT code, with a search for lower electronic states (95 atoms): 126 s on 8 vCPUs (AMD EPYC 9755).", "the phases, bands and saddle relaxed again in PBEsol, in our DFT code, with steps from PET-MAD (95 atoms): 461 s on 8 vCPUs (AMD EPYC 9755).", "PBEsol single points in our DFT code, with a search for lower electronic states (95 atoms): 299 s on 8 vCPUs (AMD EPYC 9755).", "the phases, bands and saddle relaxed again in LDA, in our DFT code, with steps from PET-MAD (95 atoms): 413 s on 8 vCPUs (AMD EPYC 9755).", "LDA single points in our DFT code, with a search for lower electronic states (95 atoms): 207 s on 8 vCPUs (AMD EPYC 9755).", "HSE06 single points in our DFT code, with a search for lower electronic states (95 atoms): 42 s on one H100."]}